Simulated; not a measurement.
{"formula": "C14H8AgN5", "space_group": "C2/c", "property": "relaxed structure and formation energy", "method": {"name": "r²SCAN+rVV10", "program": "dft", "known_error": "On molecular and organic crystals with hydrogen in our tests, none with a Hubbard U, it put 14 formation energies 0.1 eV per atom below their measured enthalpies, and made volumes 5% too small, on average. Its competing phases and elements may have used one too. Put on one zero, their energies agreed within 0.13 meV per atom in nine of ten, but about one magnetic run in fifty ended in another state."}, "notes": ["The hull is built from a list of measured and predicted phases of these elements, in the same method. Most of those were relaxed by a learned potential and then loosely by DFT, which in a few left the potential's cell as it was.", "In our tests the cohesive energies of 22 transition metals missed by 0.4 eV per atom on average, and a compound carries its elements' errors in proportion.", "The formation energy leaves out zero-point energy, which matters with so much hydrogen.", "An organic compound can lie far above the hull and still keep, since its bonds change only over high barriers.", "The groups are judged by their atoms' distances, and leave out bonds to metals.", "A label such as C1 counts that element's sites, in the structure's order.", "The formation energy is relative to fcc Ag, graphite, N₂ molecules and H₂ molecules.", "Our list of phases has no other structure of this formula, so none was compared.", "The gap in r²SCAN+rVV10 is typically 20 to 30% too narrow, by our tests."], "values": {"formation_energy_eV_per_atom": 0.158, "energy_above_hull_meV_per_atom": 308, "cohesive_energy_eV_per_atom": 5.33, "band_gap_eV": 1.72, "gap_is_direct": false, "least_direct_gap_eV": 1.81, "density_g_per_cm3": 1.98, "volume_Å3_per_atom": 10.59, "magnetic_order": "none", "covalent_groups_of_non_metals_per_formula_unit": {"C4N3": 1, "C10H8N2": 1}, "dimensions_of_bonding": 2, "is_polar": false, "nearest_neighbours_Å": {"C–H": 1.08, "C–N": 1.16, "C–C": 1.38, "Ag–N": 2.2}, "neighbours": {"Ag": "5 N (2 at 2.20, 2 at 2.70 and 1 at 2.71 Å, the nearest two 177° apart)", "C1 and C3": "3 C at 1.40 to 1.47 Å", "C2 and C6": "1 N at 1.16 to 1.17 Å and 1 C at 1.40 Å (N–C–C 179 to 180°)", "C4 and C5": "1 H at 1.08 Å and 2 C at 1.38 to 1.40 Å (C–C–C 119 to 120°)", "C7 and C8": "1 H at 1.08 Å, 1 N at 1.34 Å and 1 C at 1.38 Å (N–C–C 123°)", "N1 and N3": "1 C at 1.16 to 1.17 Å and 1 Ag at 2.70 to 2.71 Å (C–N–Ag 130 to 180°)", "N2": "2 C at 1.34 Å (118° apart) and 1 Ag at 2.20 Å", "H1, H2, H3 and H4": "1 C at 1.08 Å"}, "lowest_mixture_of_other_formulas": [{"formula": "C", "share_of_atoms": 0.438}, {"formula": "C3H6N6", "space_group": "P2_1/c", "share_of_atoms": 0.312, "formation_energy_eV_per_atom": -0.23}, {"formula": "NH3", "space_group": "P2_13", "share_of_atoms": 0.214, "formation_energy_eV_per_atom": -0.365, "structure_is_from": "the Materials Project"}, {"formula": "Ag", "share_of_atoms": 0.036}], "energy_above_that_mixture_meV_per_atom": 308}, "structure": {"cell": {"a": 7.148, "b": 16.856, "c": 9.928, "beta": 97.48}, "sites": [["Ag", "4e", 0, 0.0736, 0.25], ["C", "4e", 0, 0.7605, 0.25], ["C", "4e", 0, 0.8436, 0.25], ["C", "8f", 0.0608, 0.4285, 0.3156], ["C", "8f", 0.0978, 0.359, 0.3914], ["C", "8f", 0.145, 0.4982, 0.3695], ["C", "8f", 0.1601, 0.2802, 0.8101], ["C", "8f", 0.2185, 0.3621, 0.512], ["C", "8f", 0.2382, 0.0037, 0.5081], ["N", "4e", 0, 0.9126, 0.25], ["N", "8f", 0.1999, 0.0707, 0.4376], ["N", "8f", 0.2045, 0.1863, 0.1419], ["H", "8f", 0.0326, 0.303, 0.3588], ["H", "8f", 0.1239, 0.4457, 0.8171], ["H", "8f", 0.1715, 0.0499, 0.9648], ["H", "8f", 0.2523, 0.3091, 0.5718]], "relaxed_in": "r²SCAN+rVV10", "before_relaxation": {"source": "a measured one from the Crystallography Open Database", "space_group": "C2/c", "cell": {"a": 7.353, "b": 17.082, "c": 10.332, "beta": 100.73}, "sites": [["Ag", "4e", 0, 0.0714, 0.25], ["C", "4e", 0, 0.7623, 0.25], ["C", "4e", 0, 0.8447, 0.25], ["C", "8f", 0.061, 0.4292, 0.3155], ["C", "8f", 0.0973, 0.3615, 0.3898], ["C", "8f", 0.145, 0.4976, 0.37], ["C", "8f", 0.1612, 0.2787, 0.8061], ["C", "8f", 0.2162, 0.3646, 0.51], ["C", "8f", 0.2399, 0.0041, 0.5084], ["N", "4e", 0, 0.9112, 0.25], ["N", "8f", 0.2019, 0.0699, 0.4379], ["N", "8f", 0.2073, 0.1876, 0.1501], ["H", "8f", 0.0421, 0.3144, 0.3589], ["H", "8f", 0.1235, 0.4554, 0.8243], ["H", "8f", 0.1863, 0.0425, 0.9738], ["H", "8f", 0.2406, 0.3183, 0.5575]]}}, "measured": ["Measured at an unlisted temperature: a = 7.353 Å, b = 17.082 Å, c = 10.332 Å and β = 100.73° (Inorganic Chemistry, 2003; COD 4313493). The relaxed volume is 7.0% smaller. In the measured cell, the relaxed fractional coordinates put every atom but H within 0.09 Å of its measured place, and every H within 0.23 Å. A measured place of H is often rough, above all where it was found with X-rays, which hardly see H and put it too near the atom that it is bonded to. One C atom's nearest N in the measured crystal lies at 1.14 Å, and in the relaxed one those two lie 1.16 Å apart. Either the calculation or the measurement may be at fault, since published coordinates are often much less sure than the cell."], "notes_on_the_results": {"notes": ["DFT reaches this structure both by itself and after a learned potential has taken the relaxation's first steps. No distortion of lower symmetry was looked for, except any that an order of spins or orbitals brings, so the crystal may be unstable against one.", "Its volume ends 7% smaller than in the measured structure from which it began. The calculation leaves out thermal and zero-point expansion.", "The strongest bonds, judged by their lengths, form layers, and the shortest contact between those is N–H at 2.40 Å. Between atoms other than H it is Ag–N at 2.71 Å.", "No moments survive from a start with parallel spins.", "The band gap is indirect, from the zone-boundary point k = (0.5, 0.5, 0) to the zone-boundary point k = (0, 1, 0). The least direct gap lies at a point near k = (0.28, 0, −0.36). Here k is in the reciprocal axes of the conventional cell."]}, "run_times": {"relaxation_and_ground_state": ["The learned potential PET-MAD, first guess at the structure, which DFT may not use (56 atoms): 35 s on 4 vCPUs (AMD EPYC).", "r²SCAN+rVV10 single point, 2 runs (56 atoms, 18 k-points, spin-polarised): 15 to 16 s each on 16 vCPUs (AMD EPYC).", "r²SCAN+rVV10 relaxation, 5 runs (56 atoms): from 11 s (24 k-points, 2 steps) to 36 s (18 k-points, 12 steps) on 16 vCPUs (AMD EPYC), summing to 1.9 min.", "r²SCAN+rVV10 single point with band energies, 2 runs (56 atoms, 24 k-points): 17 s (bands at 40 k-points) and 27 s (bands at 50 k-points) on 16 vCPUs (AMD EPYC).", "Together these used 53 vCPU-minutes."]}}